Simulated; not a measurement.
{"formula": "Mg3Pd2In", "space_group": "P4/mmm", "property": "electric field gradients and quadrupole couplings", "method": {"name": "r²SCAN", "program": "our DFT code", "known_error": "In our tests on 74 crystals, 83 quadrupole couplings of various elements lay typically 10% from the measured ones, and within 25% four times in five, though small ones can be far off."}, "notes": ["The gradients are for atoms at rest. Vzz is the tensor's principal value of largest size. A coupling is the size of eQVzz/h, for the isotope's tabulated quadrupole moment Q (Stone, IAEA, INDC(NDS)-0833, 2021). A site's number counts its element's sites in the structure's order.", "Spin–orbit coupling is left out, which can move the gradients at and beside In. In our tests it moved some heavy elements' by next to nothing, and Bi's in Bi₂Se₃ by over half.", "The gradient at Pd is what is left of large parts that cancel. In our repeats of gradients over 0.3 × 10²¹ V/m² that passed our other checks, our DFT code's and VASP's sizes differed by over a quarter at 3 of 36 sites of Pd and 12 of 55 of Pt."], "caution": "Some of these results are doubtful; see the notes after them.", "values": {"sites": {"Mg1": {"Vzz_1e21_V_per_m2": -0.42, "asymmetry": 0.0, "isotope": "25Mg", "quadrupole_coupling_size_MHz": 2.01, "highest_NQR_line_MHz": 0.602}, "Mg2": {"Vzz_1e21_V_per_m2": 0.23, "asymmetry": 0.0, "isotope": "25Mg", "quadrupole_coupling_size_MHz": 1.09, "highest_NQR_line_MHz": 0.326}, "Pd": {"Vzz_1e21_V_per_m2": 3.34, "asymmetry": 0.0, "isotope": "105Pd", "quadrupole_coupling_size_MHz": 53.3, "highest_NQR_line_MHz": 16.0}, "In": {"Vzz_1e21_V_per_m2": -0.92, "asymmetry": 0.0, "Vzz_axis": "along c", "isotope": "115In", "quadrupole_coupling_size_MHz": 17.1, "highest_NQR_line_MHz": 2.85}}}, "structure": {"cell": {"a": 3.098, "c": 11.193}, "sites": [["Mg", "1a", 0, 0, 0], ["Mg", "2g", 0, 0, 0.293], ["Pd", "2h", 0.5, 0.5, 0.1485], ["In", "1d", 0.5, 0.5, 0.5]], "relaxed_in": "r²SCAN", "starting_structure": "a calculated one from the Alexandria database"}, "ground_state": {"method": "r²SCAN", "program": "our DFT code", "energy_above_hull_meV_per_atom": 1, "magnetic_order": "none"}, "notes_on_the_results": {"notes": ["By Löwdin's projections, In's p orbital along the axis of Vzz holds 1.16 electrons, and the two across it 0.82 each on average. These counts move charge from anions to cations, so they compare only between sites with like neighbours, and to about 0.03 electron. In our tests such counts followed large changes of a gradient, but not always those of about 10%.", "At Mg1, Mg2 and Pd, a coarser mesh of k-points may change the gradient by up to a quarter, or by 0.04 × 10²¹ V/m² where it is small."]}, "run_times": {"this_property": ["Our DFT code, r²SCAN single point with electric field gradients (6 atoms, 3,610 k-points): 8 s on 16 vCPUs (AMD EPYC).", "Our DFT code, r²SCAN single point with electric field gradients (6 atoms, 1,734 k-points): 17 s on 4 vCPUs (AMD EPYC).", "Our DFT code, r²SCAN single point (6 atoms, 768 k-points): 16 s on 4 vCPUs (AMD EPYC).", "Together these used 4.3 vCPU-minutes."]}}